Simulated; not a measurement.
{"series": "Displacing an atom X, bonded to 4 A, in crystals AX of the wurtzite structure, with the kick's direction fixed (about 3° off the line of one of its bonds, away from that neighbour, 68° from pointing at a bonded neighbour)", "what_changes": "the crystal", "about": "These values are gathered from the members' own records, and the series may have further members that aren't given here. A pair of members is compared in the methods that have both. The methods disagree on it if two put it in opposite orders, each by more than any stated margin, and it's otherwise too close to tell if one is within that margin. Signs are counted likewise. A percentage is null where the mean size is within the margin. Agreement between methods doesn't show that they're right.", "quantities": [{"quantity": "the threshold displacement energy for any lasting damage, in eV", "methods_and_checks": ["Molecular dynamics in r²SCAN, in VASP, from rest, in cells of about 140 to 200 atoms. The damage may be among any of the crystal's elements, and not only the struck one. In tetrahedral semiconductors this method passed its check against measurements. It sets r²SCAN's least threshold for a vacancy and an interstitial, over 10 to 16 directions, against one study's least threshold for each atom, as measured by irradiation with electrons: Si in Si, 10.4 against 12.9 eV (−19%, Loferski and Rappaport, Phys. Rev. 111, 432 (1958)); Ge in Ge, 9.52 against 14.5 eV (−34%, Loferski and Rappaport, Phys. Rev. 111, 432 (1958)); C in diamond, 31.1 against 35 eV (−11%, Phys. Rev. B 14, 3690 (1976)); C in SiC (3C), 18 against 21 eV (−14%, Limoge, C. R. Physique 9, 370 (2008)); As in GaAs, 10.4 against 10 eV (+4%, Barry et al., IEEE Trans. Nucl. Sci. 37, 1726 (1990)); P in InP, 10.4 against 8 eV (+30%, Massarani and Bourgoin, Phys. Rev. B 34, 2470 (1986)); Ga in GaN, 23.7 against 19 eV (+25%, IEEE Trans. Nucl. Sci. (2002)). The median error is 19%, against a pass mark of 25%. Of the 13 pairs whose measured values differ by a factor of 1.5 or more, 11 are in the right order, against a mark of 80%, and the error in their log ratios is 32% of those ratios' size, against a mark of 50%. Our rule for an empty site was changed after InP's first results had been seen. That is 7 of the 14 atoms that were planned, and the rest were left out for their cost and their little use in chips. Indium in InP wasn't among them, as its two measurements disagree (3 to 4 eV, and 6.7), but our 10.4 eV is at least 55% over both, and with 6.7 the pairs' order would just miss its mark. Our damage may be among any element and has to last only a picosecond or less, whereas a measurement is put down to one element, and sees only defects that last far longer."], "members": [{"member": "N in AlN", "r²SCAN": 21.6}, {"member": "N in GaN", "r²SCAN": 16.4}]}, {"quantity": "the threshold displacement energy for a vacancy and an interstitial, in eV", "methods_and_checks": ["Molecular dynamics in r²SCAN, in VASP, from rest, in cells of about 140 to 200 atoms. The damage may be among any of the crystal's elements, and not only the struck one. In tetrahedral semiconductors this method passed its check against measurements. It sets r²SCAN's least threshold for a vacancy and an interstitial, over 10 to 16 directions, against one study's least threshold for each atom, as measured by irradiation with electrons: Si in Si, 10.4 against 12.9 eV (−19%, Loferski and Rappaport, Phys. Rev. 111, 432 (1958)); Ge in Ge, 9.52 against 14.5 eV (−34%, Loferski and Rappaport, Phys. Rev. 111, 432 (1958)); C in diamond, 31.1 against 35 eV (−11%, Phys. Rev. B 14, 3690 (1976)); C in SiC (3C), 18 against 21 eV (−14%, Limoge, C. R. Physique 9, 370 (2008)); As in GaAs, 10.4 against 10 eV (+4%, Barry et al., IEEE Trans. Nucl. Sci. 37, 1726 (1990)); P in InP, 10.4 against 8 eV (+30%, Massarani and Bourgoin, Phys. Rev. B 34, 2470 (1986)); Ga in GaN, 23.7 against 19 eV (+25%, IEEE Trans. Nucl. Sci. (2002)). The median error is 19%, against a pass mark of 25%. Of the 13 pairs whose measured values differ by a factor of 1.5 or more, 11 are in the right order, against a mark of 80%, and the error in their log ratios is 32% of those ratios' size, against a mark of 50%. Our rule for an empty site was changed after InP's first results had been seen. That is 7 of the 14 atoms that were planned, and the rest were left out for their cost and their little use in chips. Indium in InP wasn't among them, as its two measurements disagree (3 to 4 eV, and 6.7), but our 10.4 eV is at least 55% over both, and with 6.7 the pairs' order would just miss its mark. Our damage may be among any element and has to last only a picosecond or less, whereas a measurement is put down to one element, and sees only defects that last far longer."], "members": [{"member": "N in AlN", "r²SCAN": 21.6}, {"member": "N in GaN", "r²SCAN": 16.4}]}, {"quantity": "the energy stored in the relaxed damage that the weakest damaging kick leaves, in eV", "methods_and_checks": ["Single points in VASP, without spin, on the damage that r²SCAN's molecular dynamics left, relaxed in r²SCAN. The members' damage may be of different kinds. These energies haven't been checked against measurements."], "members": [{"member": "N in AlN", "r²SCAN": 9.75, "PBEsol": 8.95, "RPBE": 9.29, "HSE06": 9.48}, {"member": "N in GaN", "r²SCAN": 8.15, "PBEsol": 7.39, "RPBE": 7.71, "HSE06": 8.01}], "agreement": {"margin": 0.2, "all methods": {"on_each_member's_sign": {"agree": 2, "disagree": 0}, "on_each_pair's_order": {"agree": 1, "disagree": 0}}, "PBEsol against r²SCAN": {"on_each_member's_sign": {"agree": 2, "disagree": 0}, "on_each_pair's_order": {"agree": 1, "disagree": 0}, "mean_difference": -0.78, "mean_absolute_difference_as_percent_of_the_mean_size": 8.7, "mean_absolute_difference_in_changes_between_members_as_percent_of_their_mean_size": 2.5}, "RPBE against r²SCAN": {"on_each_member's_sign": {"agree": 2, "disagree": 0}, "on_each_pair's_order": {"agree": 1, "disagree": 0}, "mean_difference": -0.45, "mean_absolute_difference_as_percent_of_the_mean_size": 5.0, "mean_absolute_difference_in_changes_between_members_as_percent_of_their_mean_size": 1.3}, "HSE06 against r²SCAN": {"on_each_member's_sign": {"agree": 2, "disagree": 0}, "on_each_pair's_order": {"agree": 1, "disagree": 0}, "mean_difference": -0.205, "mean_absolute_difference_as_percent_of_the_mean_size": 2.3, "mean_absolute_difference_in_changes_between_members_as_percent_of_their_mean_size": 8.1}}}]}